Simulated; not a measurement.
{"formula": "Ti4ZnGa3", "space_group": "Fmmm", "property": "electric field gradients and quadrupole couplings", "method": {"name": "r²SCAN", "program": "dft", "known_error": "In our tests on 74 crystals, 83 quadrupole couplings of various elements lay typically 10% from the measured ones, and within 25% four times in five, though small ones can be far off."}, "notes": ["The gradients are for atoms at rest. Vzz is the tensor's principal value of largest size. A coupling is the size of eQVzz/h, for the isotope's tabulated quadrupole moment Q (Stone, IAEA, INDC(NDS)-0833, 2021). A site's number counts its element's sites in the structure's order."], "caution": "Some of these results are doubtful; see the notes after them.", "values": {"sites": {"Ti": {"Vzz_1e21_V_per_m2": 3.21, "asymmetry": 0.01, "isotope": "49Ti", "quadrupole_coupling_size_MHz": 19.2, "highest_NQR_line_MHz": 4.1}, "Zn": {"Vzz_1e21_V_per_m2": -5.01, "asymmetry": 0.02, "isotope": "67Zn", "quadrupole_coupling_size_MHz": 14.8, "highest_NQR_line_MHz": 4.44}, "Ga1": {"Vzz_1e21_V_per_m2": -7.62, "asymmetry": 0.35, "Vzz_axis": "along b", "isotope": "69Ga", "quadrupole_coupling_size_MHz": 31.5, "highest_NQR_line_MHz": 16.1}, "Ga2": {"Vzz_1e21_V_per_m2": -7.67, "asymmetry": 0.18, "Vzz_axis": "along b", "isotope": "69Ga", "quadrupole_coupling_size_MHz": 31.7, "highest_NQR_line_MHz": 15.9}}}, "structure": {"cell": {"a": 5.619, "b": 7.8, "c": 11.215}, "sites": [["Ti", "16j", 0.25, 0.25, 0.1248], ["Zn", "4a", 0, 0, 0], ["Ga", "4b", 0, 0, 0.5], ["Ga", "8i", 0, 0, 0.2478]], "relaxed_in": "r²SCAN", "starting_structure": "a calculated one from the Alexandria database"}, "ground_state": {"method": "r²SCAN", "program": "dft", "energy_above_hull_meV_per_atom": 12, "magnetic_order": "none"}, "notes_on_the_results": {"notes": ["By Löwdin's projections, Ga1's p orbital along the axis of Vzz holds 1.03 electrons, and the two across it 0.88 each on average; Ga2's p orbital along the axis of Vzz holds 1.02 electrons, and the two across it 0.83 each on average. These counts move charge from anions to cations, so they compare only between sites with like neighbours, and to about 0.03 electron. In our tests an imbalance of under 0.2 electron followed the gradient poorly.", "At Ti and Zn, a coarser mesh of k-points may change the gradient by up to a quarter, or by 0.04 × 10²¹ V/m² where it is small."]}, "run_times": {"this_property": ["r²SCAN single point with electric field gradients, 2 runs (8 atoms): 14 s (1,536 k-points) and 20 s (3,456 k-points) on 16 vCPUs (AMD EPYC).", "r²SCAN single point (8 atoms, 800 k-points): 32 s on 4 vCPUs (AMD EPYC).", "Together these used 11 vCPU-minutes."]}}